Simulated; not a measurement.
{"material": "amorphous Ni₅₇W₄₃", "family": "amorphous metals", "design": {"base": "Ni", "second": "W", "second_percent": 43, "third": null, "third_percent": 0, "fourth": null, "fourth_percent": 0}, "nominal_atomic_percent": {"Ni": 57.0, "W": 43.0}, "method": "One cell of this glass, which learned potentials quenched from the melt and DFT then relaxed. One cell's values scatter about the glass's. So fast a quench leaves more disorder than a real glass has, and the composition may really crystallise or unmix. VASP then calculated the cells in r²SCAN at one k-point, without spin. A cell counts as relaxed if no force is over 0.15 eV/Å. For the moduli, our DFT code relaxed the atoms of this cell further, to a tolerance of 0.01 eV/Å, in r²SCAN at one k-point, at VASP's volume and with spin treated as in VASP. Atoms moved by up to 0.27 Å, so the moduli are of a slightly different structure from the other values'. Our DFT code then relaxed the atoms again under each of six strains, at ±1%. A cell gives no moduli if an atom then moves by over 0.15 Å. One k-point is coarse for a metal, so a finer mesh could move the moduli either way. The moduli are Voigt's averages, an upper bound. Neighbours are counted within the mean of their solid-angle shells, and their means are over the atoms. The mean bond length averages each kind of bond's median. The formation energy is from the elements' crystals and molecules, whose runs had their own cutoff and k-meshes, with no correction.", "check_against_measurements": {"summary": "Against measurements on amorphous metals, this method's mean error, and its root-mean-square error in a change, were: density 3% high and 9% (31 cases); Young's modulus 9% low and 17% (58 cases, and 2 with no value). Over amorphous materials of all sorts, they were 1% high and 2% for 50 bond lengths, and 1% high and 13% for 53 coordination numbers. No formation energy or thermal conductivity was compared. Magnetisations were compared almost only for alloys rich in Fe, Co and Ni. The spins start parallel, so a dilute alloy can keep a moment here and really be no ferromagnet, as Co₄₅Y₅₅ did, with 0.12 T. Moduli for which DFT relaxed the atoms under strain, as here, weren't compared with measurements. In those that were, a learned potential proposed how the atoms shift, which relaxes them less fully, and so gives stiffer values. So this record's method is probably further below measured moduli, on average, than that comparison shows.", "properties": {"density": {"bar": "missed, with an error in a change of 9%, against a bar of 5.5% and 80% for predicting no change", "least_change_taken_as_resolved": "10%"}, "Young's modulus": {"bar": "unchecked", "least_change_taken_as_resolved": "22%"}}}, "atoms_in_the_cell": {"Ni": 57, "W": 43}, "density_g_per_cm3": 14.464, "youngs_modulus_gpa": 154.004, "mean_coordination": 12.28, "mean_bond_length_angstrom": 2.626, "formation_energy_ev_per_atom": 0.19, "bulk_modulus_gpa": 262.659, "shear_modulus_gpa": 54.912, "failures": [], "structure_from_the_learned_potential": {"cubic_cell_side_angstrom": 10.909, "positions_angstrom": {"Ni": [[5.131, 2.44, 9.942], [2.846, 9.924, 1.558], [1.522, 2.261, 6.658], [1.806, 3.227, 2.661], [10.808, 7.24, 5.495], [1.898, 7.232, 3.624], [6.999, 8.855, 5.883], [5.192, 6.758, 10.659], [2.736, 10.476, 10.168], [6.25, 2.453, 7.854], [5.835, 8.877, 8.309], [9.09, 10.345, 9.861], [4.416, 0.694, 0.51], [7.225, 5.266, 4.938], [10.565, 6.667, 3.136], [8.998, 6.664, 9.193], [8.381, 6.979, 6.71], [6.654, 6.701, 8.673], [5.53, 10.473, 4.677], [1.384, 8.827, 9.101], [0.932, 10.787, 5.654], [10.305, 5.632, 7.487], [3.86, 2.617, 7.353], [8.406, 3.32, 3.481], [1.537, 6.345, 6.923], [2.947, 2.898, 4.755], [1.461, 5.8, 1.607], [3.444, 4.867, 2.587], [8.832, 3.687, 1.042], [5.585, 5.778, 2.078], [10.623, 10.42, 7.873], [9.95, 0.532, 4.072], [4.783, 5.504, 4.403], [5.258, 2.004, 5.379], [10.69, 2.116, 2.178], [9.651, 9.408, 5.77], [4.554, 8.982, 6.245], [7.459, 8.415, 10.138], [7.415, 3.173, 9.969], [4.352, 0.522, 8.73], [10.522, 4.4, 2.673], [10.106, 1.197, 6.322], [2.978, 7.888, 10.637], [3.528, 9.283, 8.325], [5.676, 4.099, 6.234], [0.454, 10.658, 10.258], [8.008, 0.229, 5.702], [3.338, 7.102, 5.494], [8.566, 1.309, 2.261], [5.573, 4.235, 0.419], [6.815, 1.326, 3.743], [2.015, 0.211, 7.955], [1.451, 5.065, 4.529], [10.17, 8.405, 10.485], [9.265, 8.282, 1.906], [10.192, 3.376, 7.023], [3.716, 2.946, 1.118]], "W": [[10.441, 8.022, 7.85], [9.697, 5.032, 5.099], [6.795, 7.817, 1.601], [9.968, 6.11, 0.692], [1.81, 1.234, 0.914], [6.008, 0.134, 7.014], [3.187, 9.421, 4.075], [6.439, 2.028, 1.188], [6.689, 0.397, 9.651], [5.632, 7.851, 4.024], [7.623, 10.327, 0.984], [3.201, 5.173, 10.768], [0.959, 6.4, 9.764], [5.029, 4.668, 8.732], [3.287, 4.757, 6.289], [1.858, 8.799, 6.526], [7.42, 5.577, 10.743], [10.412, 10.532, 1.62], [1.681, 4.273, 8.427], [0.185, 9.091, 3.741], [4.131, 1.326, 3.107], [1.016, 8.229, 1.31], [3.623, 6.821, 8.274], [8.51, 7.513, 4.288], [4.987, 9.294, 10.618], [0.315, 1.837, 8.865], [7.835, 4.619, 7.653], [7.895, 2.691, 5.756], [7.972, 9.907, 3.546], [5.765, 3.586, 3.264], [5.354, 10.0, 2.27], [3.373, 0.506, 5.923], [0.168, 2.833, 4.635], [9.786, 4.167, 9.489], [9.456, 1.646, 10.818], [3.781, 7.421, 2.06], [2.786, 2.281, 9.658], [5.708, 6.626, 6.506], [0.77, 3.691, 0.339], [8.113, 5.614, 2.561], [1.579, 0.693, 3.483], [8.184, 9.525, 7.866], [8.599, 1.642, 8.215]]}}, "structure_relaxed_by_dft": {"cubic_cell_side_angstrom": 10.89, "positions_angstrom": {"Ni": [[5.07, 2.341, 9.931], [2.842, 9.798, 1.306], [1.661, 2.205, 6.681], [1.722, 3.108, 2.521], [10.464, 7.443, 5.928], [1.971, 7.139, 3.842], [6.976, 9.168, 5.848], [4.913, 6.537, 10.794], [2.779, 10.316, 9.771], [6.238, 2.598, 7.961], [6.102, 9.261, 8.024], [9.667, 10.537, 9.711], [4.321, 0.521, 0.311], [7.171, 5.53, 5.222], [10.566, 6.587, 3.461], [8.772, 6.545, 9.515], [8.203, 7.305, 7.103], [6.342, 6.968, 8.997], [5.523, 10.36, 4.429], [1.636, 8.52, 8.568], [1.16, 0.013, 5.427], [10.211, 5.83, 7.718], [3.958, 2.538, 7.361], [8.74, 3.061, 3.694], [1.354, 6.126, 6.498], [2.779, 2.909, 4.541], [1.46, 5.632, 1.86], [3.671, 4.425, 2.57], [8.545, 3.647, 1.295], [5.595, 5.865, 2.183], [0.216, 10.326, 7.665], [10.088, 0.556, 4.033], [4.796, 5.374, 4.461], [5.089, 2.771, 5.115], [10.61, 2.048, 2.168], [9.675, 9.666, 5.709], [4.449, 9.337, 6.201], [7.772, 8.774, 9.597], [7.303, 3.174, 10.07], [4.606, 0.345, 8.589], [10.487, 4.334, 2.746], [10.264, 1.23, 6.424], [2.855, 7.859, 10.562], [3.917, 8.703, 8.323], [5.641, 4.477, 6.58], [0.8, 9.44, 10.488], [8.197, 0.646, 5.482], [3.502, 7.111, 5.684], [8.45, 1.235, 2.342], [5.208, 4.053, 0.629], [6.681, 1.422, 3.891], [2.512, 10.858, 7.498], [1.47, 4.908, 4.317], [9.694, 8.314, 10.868], [9.211, 8.134, 2.252], [10.369, 3.508, 7.087], [3.284, 2.649, 0.868]], "W": [[10.144, 8.26, 8.369], [9.689, 5.041, 5.273], [6.865, 7.745, 1.262], [9.832, 5.998, 0.946], [1.283, 0.89, 0.382], [6.03, 0.604, 6.614], [3.267, 9.376, 3.873], [6.395, 1.783, 1.108], [6.873, 0.477, 9.58], [5.774, 7.742, 4.002], [7.847, 10.139, 0.805], [2.958, 5.039, 10.887], [0.743, 6.464, 9.968], [4.828, 4.609, 8.886], [3.224, 4.618, 6.228], [1.733, 8.684, 6.196], [7.145, 5.388, 0.032], [10.344, 10.432, 1.663], [1.517, 4.235, 8.441], [0.247, 9.069, 3.838], [4.254, 1.475, 2.893], [0.97, 8.013, 1.556], [3.144, 6.48, 8.37], [8.459, 7.628, 4.566], [5.167, 9.13, 10.441], [0.321, 1.697, 8.838], [7.782, 4.842, 7.872], [7.626, 3.08, 5.815], [7.938, 9.969, 3.503], [6.208, 3.66, 3.018], [5.394, 9.912, 2.086], [3.542, 0.741, 5.422], [0.274, 2.751, 4.659], [9.668, 4.164, 9.588], [9.267, 1.704, 0.011], [3.682, 7.405, 2.024], [2.769, 2.058, 9.445], [5.682, 6.992, 6.651], [0.656, 3.589, 0.318], [8.128, 5.624, 2.904], [1.688, 0.59, 3.047], [8.338, 10.244, 7.643], [8.623, 1.994, 8.125]]}}, "run_times": ["tight r²SCAN relaxation in our DFT code, 5 runs (100 atoms): 60 to 97 s each on 16 vCPUs (AMD EPYC, Intel Xeon).", "r²SCAN relaxations in our DFT code at a strain of each sign, 29 runs (100 atoms): 58 to 234 s each on 16 vCPUs (AMD EPYC, Intel Xeon)."]}